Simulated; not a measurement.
{"formula": "BaCu2Si", "space_group": "P6_3/mmc", "property": "band gap", "method": {"name": "HSE06, without phonons or spin–orbit coupling", "program": "dft", "known_error": "In our tests HSE06 closed several narrow gaps, of up to 0.3 eV, and an optical one of 0.75 eV. A zero can also be false where the real crystal has a lower symmetry."}, "structure": {"cell": {"a": 4.166, "c": 11.297}, "sites": [["Ba", "2c", "1/3", "2/3", 0.25], ["Cu", "4f", "1/3", "2/3", 0.5277], ["Si", "2a", 0, 0, 0]], "relaxed_in": "r²SCAN", "starting_structure": "a calculated one from the Alexandria database"}, "values": {"band_gap_eV": 0.0}, "ground_state": {"method": "r²SCAN", "program": "dft", "energy_above_hull_meV_per_atom": 0, "band_gap_eV": 0.0, "magnetic_order": "none"}, "run_times": {"this_property": ["HSE06 single point with band energies (8 atoms, 147 k-points, bands at 4 k-points): 35 s on 16 vCPUs (AMD EPYC)."]}}